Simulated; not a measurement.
{"material": "amorphous SiO₂/largely crystalline HfO₂ with an oxide layer of 50% Ce and 50% Sn", "family": "dipole layers between amorphous silica and largely crystalline hafnia", "design": {"dopant": "Sn", "codopant": "Ce", "share": 50}, "added_cations_1e14_per_cm2": {"Ce": 3.63, "Sn": 3.63}, "method": "Learned potentials made this structure. NEP89 quenched the two films, and PET-MAD relaxed them, and then, with every mass set to 25 u, melted the middle of the stack at 5000 K, held it at 3200 K for 4.5 ps, cooled it to 1400 K in 9 ps and then to 100 K, and relaxed it. r²SCAN at 500 eV (PAW, Γ point, dipole correction) then relaxed it for up to 12 steps, towards 0.12 eV/Å. Atoms tagged 0 stayed where the potentials put them, and those tagged 2 moved as one body. The undoped stacks' and crystalline oxides' values were calculated beforehand in the DFT code, with the same PAW files. A threshold shift is the vacuum step of a blank, which is the same stack with a layer of HfO₂, less this stack's.", "check_against_measurements": "This method missed its check: for six elements, differences between mean shifts were 0.32 V off, where 0.25 was allowed and predicting no change gives 0.44. That supports a large change's direction, and not its size. The other quantities are unchecked. No measured shift was compared for Ce. No measured shift was compared for Sn.", "limits": "There is no silicon channel, gate metal or fixed charge, and the layer was put at the interface by hand. The potentials have no explicit long-range electrostatics. PET-MAD's energies favour large dipoles more than r²SCAN's do, so it probably exaggerates differences between layers. The slab's free faces can set its gap. The melt's height is fixed by an assumed volume for each oxide, which the added thickness mostly repeats.", "note": "This is one small glass. Its step scatters from glass to glass by 0.6 to 1.2 V, depending on the layer, so only the mean of many is a prediction. A state's shares are as the DFT code divides it among the atoms, and another division would give other shares.", "zero_of_the_shifts": "The blank only adds HfO₂ to HfO₂, which should shift nothing, yet its vacuum step lies 0.26 ± 0.05 V from that of the stack with no layer, for an unknown cause. So the zero of these shifts is unsure by about that much, and those from the blank were mostly more negative than the measured ones.", "threshold_shift_of_all_cells_V": {"mean": -0.331, "standard_error": 0.055, "cells": 119, "mean_from_the_stack_with_no_layer": -0.073}, "r2SCAN": {"vacuum_step_hafnia_less_silica_eV": -1.474, "slab_gap_eV": 0.92, "highest_filled_state_shares": {"Si": 0.0, "O": 0.95, "Hf": 0.03, "Sn": 0.02, "Ce": 0.0}, "lowest_empty_state_shares": {"Si": 0.0, "O": 0.04, "Hf": 0.0, "Sn": 0.0, "Ce": 0.96}, "threshold_shift_V": -0.127, "largest_force_left_eV_per_angstrom": 0.109, "dopants": {"Ce": {"effective_coordination_number": 4.97, "oxygen_bond_angstrom": 2.233, "share_of_its_oxygens_on_Si": 0.58, "share_of_its_oxygens_on_Hf": 0.58}, "Sn": {"effective_coordination_number": 4.82, "oxygen_bond_angstrom": 2.026, "share_of_its_oxygens_on_Si": 0.16, "share_of_its_oxygens_on_Hf": 0.84}}, "Si_O_Si_bridges": 41, "oxygens_on_one_Si": 14, "O_O_bonds": 0}, "structure_from_the_learned_potentials": {"cell_angstrom": [10.5, 10.5, 29.0], "elements": "Si Si Si Si O Si O O O O O O O O Si O Si O O O O Si Si O Si O Si Si O Si O Si O O Si O O Si Si O Si O O O Si O Si O O O O O O O O Si O O O Si O O O O O O Si O O O Si O O O O Hf Hf Hf O O Hf O Hf O Hf O O Hf O O Hf Hf O O Hf Hf O O Hf Hf O O O O Hf O O Hf O Hf O O Hf O O O O O O O Hf O O O O Hf Hf O O O O O Hf Hf O O O O O O O O Hf Hf Sn O Sn O Sn Ce O Ce O O O O O O O O O O O Ce Ce O O Sn", "tags": "101101010100101010011001100100000010100100011100110111110010110101011110122222222111122111122121111111221112212121212212111211212211122212122222111111111111111111111111", "positions_angstrom": [[7.684, 7.412, 13.456], [0.029, 0.477, 6.149], [5.588, 1.07, 10.839], [1.834, 0.558, 9.808], [0.359, 4.674, 5.51], [10.313, 9.762, 13.32], [9.82, 3.483, 7.532], [9.369, 0.067, 12.27], [0.684, 6.24, 7.72], [7.777, 8.48, 12.169], [0.181, 1.954, 5.498], [3.672, 9.9, 7.801], [4.147, 6.065, 12.173], [10.15, 7.222, 5.521], [4.902, 3.731, 9.41], [7.643, 7.976, 5.599], [10.384, 5.946, 9.079], [6.54, 6.491, 7.397], [8.519, 3.264, 5.229], [5.487, 10.389, 9.715], [0.201, 2.889, 13.209], [5.299, 6.483, 8.409], [2.772, 0.63, 7.2], [4.491, 1.131, 12.014], [8.146, 9.917, 11.406], [7.267, 3.893, 7.451], [9.726, 9.904, 8.67], [6.91, 4.462, 13.0], [4.418, 3.445, 7.9], [9.18, 8.419, 6.026], [9.658, 9.838, 5.35], [4.358, 3.107, 6.33], [4.987, 6.878, 5.318], [2.139, 1.494, 8.428], [4.109, 4.479, 11.963], [1.559, 10.446, 6.358], [9.58, 5.917, 18.104], [0.732, 6.16, 6.09], [6.57, 6.749, 5.809], [4.917, 7.924, 9.174], [3.713, 6.039, 5.981], [9.44, 8.628, 7.644], [3.912, 6.239, 7.585], [5.745, 2.438, 9.947], [4.276, 9.445, 9.236], [3.103, 3.832, 13.035], [8.556, 4.02, 8.406], [9.779, 0.637, 7.594], [9.089, 6.82, 14.113], [0.522, 4.692, 9.87], [2.232, 6.563, 5.588], [1.462, 1.55, 11.023], [5.606, 5.229, 9.403], [0.582, 5.842, 12.264], [8.59, 3.17, 9.78], [0.768, 7.292, 11.502], [7.074, 5.351, 5.158], [8.817, 5.601, 8.729], [1.082, 0.144, 13.739], [9.993, 3.36, 5.921], [0.005, 7.244, 10.087], [3.029, 9.983, 10.174], [3.708, 4.437, 5.633], [0.618, 10.009, 9.467], [3.584, 1.677, 6.241], [5.66, 4.004, 12.119], [7.146, 3.866, 5.827], [3.684, 3.959, 10.475], [4.409, 8.612, 12.924], [8.566, 9.843, 9.837], [3.409, 7.401, 12.655], [5.812, 2.971, 5.596], [10.199, 0.73, 17.823], [0.762, 6.79, 23.789], [7.765, 6.79, 23.782], [4.265, 0.171, 22.311], [6.014, 2.836, 23.412], [7.764, 0.173, 22.313], [6.014, 4.306, 22.019], [9.516, 6.835, 21.826], [9.513, 2.835, 23.418], [1.884, 1.813, 15.652], [6.492, 2.583, 16.21], [2.453, 0.78, 18.315], [2.716, 7.846, 16.169], [6.015, 6.834, 21.826], [9.515, 4.306, 22.028], [3.44, 0.578, 16.497], [0.662, 0.337, 20.221], [4.844, 3.563, 16.449], [9.135, 3.595, 14.589], [7.765, 5.421, 22.309], [7.76, 3.983, 23.839], [0.868, 5.792, 20.123], [0.764, 5.423, 22.314], [9.462, 7.243, 19.718], [9.773, 8.614, 18.009], [4.46, 3.042, 19.442], [0.247, 0.742, 15.816], [1.003, 9.705, 18.545], [2.553, 7.096, 14.068], [1.633, 9.784, 16.455], [2.511, 1.586, 21.829], [2.513, 9.559, 22.028], [9.623, 1.566, 19.659], [0.771, 8.28, 20.08], [8.463, 4.127, 12.588], [0.762, 0.173, 22.315], [6.016, 1.583, 21.829], [4.199, 4.669, 17.944], [2.51, 6.837, 21.831], [8.006, 4.226, 16.353], [4.264, 5.422, 22.31], [9.358, 3.341, 18.697], [4.266, 6.788, 23.784], [7.105, 8.241, 14.73], [9.513, 9.558, 22.023], [4.265, 3.981, 23.837], [6.875, 2.863, 18.272], [6.015, 9.555, 22.022], [5.822, 1.456, 19.429], [0.83, 2.854, 20.084], [7.918, 5.57, 20.195], [0.764, 1.541, 23.789], [0.129, 4.679, 15.274], [7.811, 4.649, 18.297], [2.514, 2.835, 23.415], [4.078, 1.109, 14.633], [7.763, 9.232, 23.839], [0.761, 9.233, 23.84], [7.759, 0.789, 20.034], [2.299, 8.127, 18.127], [2.716, 2.07, 19.78], [2.513, 8.086, 23.416], [4.265, 9.23, 23.838], [0.764, 3.983, 23.842], [4.128, 9.252, 15.852], [7.764, 1.54, 23.788], [6.049, 5.76, 18.221], [4.263, 1.539, 23.784], [2.514, 4.308, 22.026], [9.513, 1.586, 21.832], [6.014, 8.084, 23.412], [9.513, 8.084, 23.412], [5.913, 7.109, 19.756], [6.824, 6.095, 13.09], [0.54, 4.39, 18.774], [7.633, 8.06, 19.47], [0.658, 6.192, 14.204], [5.6, 10.082, 14.016], [0.666, 7.346, 15.822], [9.039, 7.838, 16.232], [4.056, 5.721, 19.991], [4.211, 0.596, 20.26], [9.161, 1.881, 15.439], [5.212, 1.015, 17.523], [9.666, 9.578, 14.824], [0.155, 8.36, 12.581], [2.322, 3.84, 18.195], [4.376, 8.325, 19.909], [6.937, 0.493, 11.658], [3.463, 6.174, 16.888], [6.656, 0.806, 15.162], [10.214, 3.286, 11.235], [2.525, 1.816, 13.257], [2.327, 7.673, 11.458], [6.901, 3.542, 14.338], [2.636, 7.27, 19.879]]}, "structure_after_r2SCAN": {"cell_angstrom": [10.5, 10.5, 29.0], "elements": "Si Si Si Si O Si O O O O O O O O Si O Si O O O O Si Si O Si O Si Si O Si O Si O O Si O O Si Si O Si O O O Si O Si O O O O O O O O Si O O O Si O O O O O O Si O O O Si O O O O Hf Hf Hf O O Hf O Hf O Hf O O Hf O O Hf Hf O O Hf Hf O O Hf Hf O O O O Hf O O Hf O Hf O O Hf O O O O O O O Hf O O O O Hf Hf O O O O O Hf Hf O O O O O O O O Hf Hf Sn O Sn O Sn Ce O Ce O O O O O O O O O O O Ce Ce O O Sn", "tags": "101101010100101010011001100100000010100100011100110111110010110101011110122222222111122111122121111111221112212121212212111211212211122212122222111111111111111111111111", "positions_angstrom": [[7.812, 7.537, 13.446], [0.029, 0.477, 6.149], [5.64, 1.108, 10.756], [1.847, 0.575, 9.802], [0.359, 4.674, 5.51], [10.45, 9.96, 13.19], [9.82, 3.483, 7.532], [9.446, 0.241, 12.164], [0.684, 6.24, 7.72], [7.874, 8.611, 12.17], [0.181, 1.954, 5.498], [3.672, 9.9, 7.801], [4.292, 6.241, 11.984], [10.15, 7.222, 5.521], [4.928, 3.75, 9.39], [7.643, 7.976, 5.599], [10.383, 5.963, 9.081], [6.54, 6.491, 7.397], [8.519, 3.264, 5.229], [5.517, 10.401, 9.675], [0.309, 3.02, 13.174], [5.299, 6.483, 8.409], [2.772, 0.63, 7.2], [4.55, 1.218, 11.927], [8.209, 10.017, 11.374], [7.267, 3.893, 7.451], [9.726, 9.904, 8.67], [7.048, 4.611, 12.908], [4.418, 3.445, 7.9], [9.18, 8.419, 6.026], [9.658, 9.838, 5.35], [4.358, 3.107, 6.33], [4.987, 6.878, 5.318], [2.139, 1.494, 8.428], [4.239, 4.647, 11.907], [1.559, 10.446, 6.358], [9.8, 6.275, 17.877], [0.732, 6.16, 6.09], [6.57, 6.749, 5.809], [4.917, 7.931, 9.172], [3.713, 6.039, 5.981], [9.44, 8.628, 7.644], [3.912, 6.239, 7.585], [5.804, 2.472, 9.887], [4.29, 9.454, 9.229], [3.27, 4.076, 13.055], [8.556, 4.02, 8.406], [9.779, 0.637, 7.594], [9.243, 6.98, 14.072], [0.515, 4.715, 9.886], [2.232, 6.563, 5.588], [1.497, 1.607, 10.99], [5.628, 5.238, 9.394], [0.703, 6.01, 12.26], [8.576, 3.152, 9.767], [0.853, 7.414, 11.437], [7.074, 5.351, 5.158], [8.817, 5.601, 8.729], [1.226, 0.34, 13.594], [9.993, 3.36, 5.921], [0.033, 7.286, 10.057], [3.061, 10.037, 10.17], [3.708, 4.437, 5.633], [0.609, 10.038, 9.495], [3.584, 1.677, 6.241], [5.79, 4.161, 12.034], [7.146, 3.866, 5.827], [3.742, 3.974, 10.497], [4.562, 8.775, 12.74], [8.553, 9.88, 9.805], [3.55, 7.569, 12.495], [5.812, 2.971, 5.596], [10.408, 1.059, 17.626], [1.003, 7.211, 23.558], [8.006, 7.21, 23.551], [4.506, 0.592, 22.081], [6.255, 3.256, 23.181], [8.006, 0.594, 22.082], [6.255, 4.727, 21.788], [9.758, 7.255, 21.596], [9.755, 3.256, 23.188], [2.045, 2.087, 15.433], [6.686, 2.751, 16.053], [2.67, 1.16, 18.113], [2.891, 8.166, 15.978], [6.257, 7.254, 21.596], [9.756, 4.727, 21.797], [3.63, 0.892, 16.317], [0.888, 0.738, 20.003], [5.104, 3.873, 16.268], [9.312, 3.887, 14.498], [8.006, 5.842, 22.078], [8.002, 4.404, 23.608], [1.085, 6.171, 19.872], [1.006, 5.844, 22.084], [9.74, 7.602, 19.496], [10.043, 8.954, 17.804], [4.732, 3.414, 19.223], [0.386, 1.044, 15.621], [1.241, 10.081, 18.358], [2.742, 7.291, 13.937], [1.816, 10.119, 16.26], [2.752, 2.007, 21.599], [2.754, 9.98, 21.797], [9.856, 1.954, 19.433], [1.042, 8.657, 19.867], [8.604, 4.335, 12.472], [1.004, 0.594, 22.084], [6.257, 2.004, 21.598], [4.457, 5.011, 17.714], [2.752, 7.258, 21.6], [8.172, 4.672, 16.109], [4.506, 5.842, 22.08], [9.613, 3.704, 18.413], [4.507, 7.209, 23.554], [7.259, 8.386, 14.714], [9.754, 9.978, 21.792], [4.506, 4.402, 23.607], [7.169, 3.153, 18.062], [6.256, 9.976, 21.792], [6.068, 1.814, 19.249], [1.055, 3.247, 19.845], [8.115, 5.975, 19.956], [1.005, 1.961, 23.559], [0.379, 4.863, 15.259], [8.033, 4.98, 18.041], [2.755, 3.256, 23.184], [4.312, 1.424, 14.5], [8.004, 9.652, 23.609], [1.002, 9.654, 23.609], [8.005, 1.145, 19.846], [2.57, 8.527, 17.927], [2.955, 2.476, 19.557], [2.754, 8.506, 23.185], [4.506, 9.651, 23.608], [1.006, 4.404, 23.611], [4.319, 9.562, 15.668], [8.006, 1.961, 23.558], [6.278, 6.096, 17.971], [4.505, 1.96, 23.553], [2.756, 4.728, 21.795], [9.755, 2.007, 21.602], [6.256, 8.504, 23.181], [9.754, 8.505, 23.182], [6.21, 7.44, 19.512], [6.937, 6.234, 13.088], [0.788, 4.763, 18.514], [7.902, 8.396, 19.085], [0.874, 6.371, 14.17], [5.726, 10.292, 13.882], [0.841, 7.652, 15.676], [9.178, 8.12, 16.124], [4.313, 6.094, 19.794], [4.434, 0.979, 20.03], [9.253, 2.206, 15.422], [5.435, 1.354, 17.32], [9.788, 9.837, 14.697], [0.265, 8.553, 12.466], [2.583, 4.174, 18.004], [4.693, 8.688, 19.608], [6.987, 0.575, 11.604], [3.63, 6.51, 16.707], [6.868, 0.942, 15.038], [10.222, 3.237, 11.167], [2.675, 2.046, 13.129], [2.413, 7.787, 11.336], [7.076, 3.639, 14.2], [2.942, 7.662, 19.652]]}, "run_times": ["melt and quench of 2 cells with the learned potential PET-MAD, 64 runs (168 atoms): 2,200 to 5,643 s each on 4 vCPUs (AMD EPYC, Intel Xeon).", "r²SCAN relaxation, 127 runs (168 atoms): 482 to 7,716 s each on 16 vCPUs (AMD EPYC, Intel Xeon).", "HSE06 single point, 4 runs (168 atoms): 494 to 1,278 s each on 16 vCPUs (AMD EPYC, Intel Xeon)."]}